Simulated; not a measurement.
{"formula": "MgZr3Mn2", "space_group": "P4/mmm", "property": "relaxed structure and formation energy", "method": {"name": "r²SCAN", "program": "dft", "known_error": "On magnetic metals in our tests, it missed measured formation enthalpies by 0.08 eV per atom and volumes by 2% on average. Its competing phases and elements may have used any of our builds. Put on one zero, their energies agreed within 0.13 meV per atom in nine of ten, but about one magnetic run in fifty ended in another state."}, "notes": ["A learned potential took the relaxation's first steps, and DFT finished it. No distortion of lower symmetry was looked for, except any that an order of spins or orbitals brings, so the crystal may be unstable against one.", "The hull is built from a list of measured and predicted phases of these elements, in the same method. Most of those were relaxed by a learned potential and then loosely by DFT, which in a few left the potential's cell as it was.", "In our tests the cohesive energies of 22 transition metals missed by 0.4 eV per atom on average, and a compound carries its elements' errors in proportion.", "The states at the Fermi level are averaged over about 0.1 eV.", "A label such as Zr1 counts that element's sites, in the structure's order.", "The formation energy is relative to hcp Mg, ω-Zr (lower in r²SCAN than its usual form) and antiferromagnetic δ-Mn (lower in r²SCAN than its usual form).", "Our list of phases has no other structure of this formula, so none was compared.", "r²SCAN can give a metal moments that are too large, or that the real one lacks, and can choose the wrong order.", "r²SCAN's large moments on Mn made several metals' volumes over 5% too large in our tests."], "caution": "Some of these results are doubtful; see the notes after them.", "values": {"formation_energy_eV_per_atom": -0.008, "energy_above_hull_meV_per_atom": 86, "cohesive_energy_eV_per_atom": 4.21, "band_gap_eV": 0.0, "states_at_fermi_level_per_eV_per_atom": 0.72, "unenhanced_sommerfeld_coefficient_mJ_per_K2_per_mol_of_atoms": 1.69, "density_g_per_cm3": 5.54, "volume_Å3_per_atom": 20.38, "magnetic_order": "ferrimagnetic", "kind_of_order_is_decided_in_this_method": false, "net_moment_μB_per_formula_unit": 5.22, "dimensions_of_bonding": 3, "is_polar": false, "nearest_neighbours_Å": {"Zr–Mn": 2.91, "Mg–Mg": 3.07}, "neighbours": {"Mg": "4 Mg at 3.07 Å and 8 Zr at 3.33 Å [cuboctahedron]", "Zr1": "8 Mn at 2.97 Å and 4 Zr at 3.07 Å [cuboctahedron]", "Zr2": "4 Mn at 2.91 Å, 4 Zr at 3.07 Å and 4 Mg at 3.33 Å [cuboctahedron]", "Mn": "8 Zr (4 at 2.91 and 4 at 2.97 Å) and 4 Mn at 3.07 Å [cuboctahedron]"}, "lowest_mixture_of_other_formulas": [{"formula": "ZrMn2", "space_group": "P6_3/mmc", "share_of_atoms": 0.5, "formation_energy_eV_per_atom": -0.171, "structure_is_from": "the Materials Project"}, {"formula": "MgZr", "space_group": "P4/nmm", "share_of_atoms": 0.333, "formation_energy_eV_per_atom": -0.023, "structure_is_from": "OQMD"}, {"formula": "Zr", "share_of_atoms": 0.167}], "energy_above_that_mixture_meV_per_atom": 86}, "structure": {"cell": {"a": 3.069, "c": 12.984}, "sites": [["Mg", "1a", 0, 0, 0], ["Zr", "1d", 0.5, 0.5, 0.5], ["Zr", "2h", 0.5, 0.5, 0.1947], ["Mn", "2g", 0, 0, 0.3437]], "relaxed_in": "r²SCAN", "before_relaxation": {"source": "a calculated one from the Alexandria database", "space_group": "P4/mmm", "cell": {"a": 3.212, "c": 10.812}, "sites": [["Mg", "1a", 0, 0, 0], ["Zr", "1d", 0.5, 0.5, 0.5], ["Zr", "2h", 0.5, 0.5, 0.2113], ["Mn", "2g", 0, 0, 0.3448]]}}, "notes_on_the_results": {"notes": ["The crystal's relaxation moved far from the starting structure.", "The magnetic order is undecided, since the lowest states are too close to rank with confidence."]}, "run_times": {"relaxation_and_ground_state": ["The learned potential PET-OMat, first guess at the structure, which DFT may not use (6 atoms): 11 s on 4 vCPUs (AMD EPYC).", "r²SCAN single point, 4 runs (6 atoms, spin-polarised): from 20 s (100 k-points) to 37 s (392 k-points, light settings) on 4 vCPUs (Intel Xeon), summing to 1.9 min.", "r²SCAN relaxation, 5 runs (spin-polarised): from 7 s (6 atoms, 288 k-points, 5 steps) to 30 s (12 atoms, 144 k-points, 8 steps) on 16 vCPUs (AMD EPYC), summing to 95 s.", "r²SCAN single point, 17 runs (spin-polarised): from 12 s (6 atoms, 507 k-points, light settings) to 52 s (12 atoms, 200 k-points, light settings) on 4 vCPUs, summing to 6.8 min.", "r²SCAN single point, 9 runs (spin-polarised): from 10 s (12 atoms, 200 k-points, light settings) to 50 s (24 atoms, 192 k-points) on 16 vCPUs, summing to 3.1 min.", "r²SCAN single point with band energies (6 atoms, 784 k-points, bands at 198 k-points, spin-polarised): 15 s on 16 vCPUs (AMD EPYC).", "Together these used 1.9 vCPU-hours."]}}